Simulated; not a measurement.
{"what": "Modifying a surface, as before an etch: O replaced by 2 F, on α-cristobalite SiO₂(101) with 4.9 F per nm²", "coverage": "1 exchange in the cell, which is 0.6 per nm², or 1/4 for each (1×1) cell of the unreconstructed face", "series": "The coverage changes, through 1, 2, 3, 4 and 6 in the cell.", "method": "Plane-wave PAW DFT in our DFT code, with a smooth cutoff centred on 570 eV, a Γ-centred 2×2 mesh, a dipole correction, and Gaussian smearing of 0.02 eV, extrapolated to zero. Slabs and gases were relaxed in r²SCAN+rVV10. RPBE, rev-vdW-DF2 and HSE06 are single points on the r²SCAN+rVV10 structures and lattice, and of those only rev-vdW-DF2 has dispersion. The cell keeps the untreated lattice, so a modified layer can be strained. Energies have no zero-point, thermal or spin–orbit terms, and none is a barrier. Each slab's energy had a search for lower electronic states, spin-polarised ones included (a lighter one in HSE06). Each gas is the lowest of a few shapes, in each functional's own lowest spin, which needn't be the measured ground state.", "starting_surface": "F₈H₈O₅₆Si₃₂, over 163.2 Å². The slab was cut from the bulk crystal, with two sheets of tetrahedra. Its lowest layers are held at the bulk's places, and their cut bonds are capped with H. Its top was annealed with the learned potential PET-MAD-S 1.6, and r²SCAN+rVV10 then chose among several forms.", "search": "Basin hopping with short anneals, on the learned potentials PET-MAD-XS and PET-MAD-S (1.6), which have no spin, tried 4,346 structures, with the added atoms on the surface, in its bonds and beneath it. The surface's own atoms could move, but none was added or lost beyond the exchange, which fixes only the net composition. A structure didn't count if a molecule had come off, if two like added atoms had bonded, if one lay among the held atoms, or if it stood over 6 Å above the starting top. DFT calculated 9 of them and relaxed 5, with PET-MAD-S choosing the optimiser's steps. The lowest in this cell needn't be the real surface's form, nor one that it can reach.", "known_errors": "This surface's values haven't been checked against measurements. On elemental metals, r²SCAN+rVV10 overbound 14 measured adatoms by a mean 12% of their bonds (0.41 eV), and RPBE erred by 5%. Against nine measured enthalpies of reactions among main-group gases, the bare electronic energies were off by a mean 2% (0.16 eV) in r²SCAN+rVV10, 8% in RPBE, 5% in rev-vdW-DF2 and 2% in HSE06. Against four of tungsten's fluorides, which also lack spin–orbit coupling, r²SCAN+rVV10 overbound by a mean 7% (0.9 eV). Removal energies haven't been checked against measurements, and aren't etch rates. They can jump by several eV between coverages, with how well the hole heals. Of about 1,600 whose remaining atoms another calculation also reached, a fifth were over 10% lower with the rest in its lowest known form. RPBE's removal energies can be far below the others'. In one test each on Si, TiN and HfO₂, relaxing the slabs in RPBE at its own volume raised them by 1, 5 and 19% (up to 0.65 eV), which closed under a fifth of that difference. A second search, twice as hard and from another seed, ended over 0.05 eV a cell above or below the first in 3 of 78 plain overlayers, and in 33 of 76 rebuilt layers. Those 33 differed by a median 3% of the mean reaction energy (0.04 eV), and four by over 10%. On the same structures and one k-point, VASP differed from our DFT code by a mean 0.7% in both 173 reaction energies (0.01 eV) and 100 removal energies (0.03 eV). Lower structures can still have been missed. A rebuilt layer's shift of levels depends on the structure that its search ended in, which all the methods share. In 76 such layers a second search moved it by a mean 22% (0.24 eV) in r²SCAN+rVV10, and by up to 2 eV, with a change of sign. It moved 78 plain overlayers' shifts by a mean 4%, and seven of those by 0.05 to 0.5 eV.", "lowest_structure_in_r²SCAN+rVV10": "Back bonds broken in the cell, besides those of the atoms that were exchanged: 0. Added atoms that lie beneath a neighbour: 0. Added atoms that lie within the surface, under atoms that they aren't bonded to: 1. Atoms other than H, N, O, S and halogens that lie over 1.2 Å from the starting places that they best match: 1 Si (up to 1.2 Å).", "reaction_energies_eV (negative is downhill)": [{"reaction": "O(surface) + 2 HF(g) → 2 F(surface) + H₂O(g)", "mean_from_the_starting_surface": {"r²SCAN+rVV10": -0.83, "RPBE": -0.63, "rev-vdW-DF2": -0.71, "HSE06": -0.66}, "methods_on_its_sign": "they agree"}, {"reaction": "O(surface) + F₂(g) → 2 F(surface) + 1/2 O₂(g)", "mean_from_the_starting_surface": {"r²SCAN+rVV10": -3.97, "RPBE": -3.67, "rev-vdW-DF2": -3.71, "HSE06": -3.86}, "methods_on_its_sign": "they agree"}], "taking_off_an_atom": {"about": "The energy to take one atom of the surface into the gas, alone or with ligands from within 5 Å. PET-MAD-S ranked up to 12 unlike atoms that have enough within that reach, mostly with only their own and the nearest others, and DFT relaxed what the easiest of those left behind. That had no further search, so each value is an upper bound on its reaction's energy in this cell. A lone atom was taken from a modified site. Bonds and moves are net changes, since a like atom can drop into the hole. Only these products were tried.", "from_this_surface": [{"leaves_as": "SiF₄(g)", "its_unpaired_electrons_in_r²SCAN+rVV10": 0, "energy_eV": {"r²SCAN+rVV10": 5.17, "RPBE": 3.82, "rev-vdW-DF2": 4.64, "HSE06": 4.59}, "methods_on_the_sign": "they agree", "bonds_cut": {"Si–O": 2, "Si–F": 2}, "net_bonds_gained_by_the_rest": {"Si–O": 2}, "its_ligands": "It had 2 of its 4 ligands, and took 2 from other atoms.", "atoms_tried": 11, "largest_move_of_the_rest_Å": 1.73}]}, "the_modified_layer": {"about": "All in r²SCAN+rVV10, as means over each group. For the surface's own atoms, two numbers are the values before and after the modification. Bonds are judged by distance. A back bond joins two of the starting surface's atoms, other than H and terminal groups, and counts as broken once it's 25% longer or another atom has gone into it. ICOHP (more negative for a stronger covalent bond, and not a bond energy) and the bond order ICOBI come from our DFT code's own, still provisional projection, and compare only between bonds of the same elements. Bader's charges are left out where their basins are in doubt. Löwdin's depend on the projection, and show only trends.", "added_atoms": [{"atoms": "2 F, bonded to 1 Si", "height_over_those_Å": 0.65, "Bader_charge_e": -0.86, "Löwdin_charge_e": -0.47, "F–Si": {"length_Å": 1.573, "ICOHP_eV": -9.12, "ICOBI": 0.67}}], "lowest_and_highest_added_atom_over_the_starting_top_Å": [-2.61, 0.27], "mean_distance_to_the_nearest_like_added_atom_Å": {"F": 4.5}, "the_surface's_atoms": [{"atoms": "2 Si, bonded to 1 F of the added atoms", "rise_Å": 0.35, "Bader_charge_e": [3.37, 3.38], "change_of_Löwdin_charge_e": 0.07, "back_bonds_an_atom": {"before": 3.5, "kept": 2.5, "lost_in_the_exchange": 1.0}, "kept_back_bonds": {"to": "O", "length_Å": [1.612, 1.604], "ICOHP_eV": [-9.09, -9.21], "ICOBI": [0.759, 0.769]}}], "broken_back_bonds_in_the_cell": 0}, "levels_eV": {"about": "The edges are the highest filled and lowest empty levels on the mesh, from the vacuum over the top face. The whole slab's are often states of its untreated back, so the upper half's take only levels with a third or more of their weight above about the starting slab's middle, and can jump by 1 eV or more as a level crosses that share. They are a thin slab's, which may be surface states, and aren't the bulk's ionisation energy or electron affinity.", "edges": {"r²SCAN+rVV10": {"before": {"whole_slab": [-9.39, -2.32], "upper_half": [-9.39, -2.32]}, "after": {"whole_slab": [-9.44, -2.34], "upper_half": [-9.46, -2.34]}}, "HSE06": {"before": {"whole_slab": [-10.29, -2.06], "upper_half": [-10.31, -2.06]}, "after": {"whole_slab": [-10.33, -2.08], "upper_half": [-10.37, -2.08]}}}, "rise_of_the_vacuum_level_over_the_held_atoms'_potential": {"r²SCAN+rVV10": 0.04, "RPBE": 0.04, "rev-vdW-DF2": 0.03, "HSE06": 0.04}}, "other_structures": {"others_that_r²SCAN+rVV10_relaxed_to_within_0.01_to_0.2_eV_a_cell": 1, "some_with_other_sites_or_bonds (which needn't be the next lowest)": [{"r²SCAN+rVV10_energy_above_this_one_eV_a_cell": 0.69, "added_atoms": "2 F bonded to 1 Si. Broken bonds of the surface's own: 1. New ones: 1."}]}, "structure": {"about": "Relaxed in r²SCAN+rVV10, in Cartesian Å, and without its 40 deepest atoms.", "cell": [[12.857, 0.0, 0.0], [-2.052, 12.692, 0.0], [0.0, 0.0, 28.0]], "added": ["F 3.09 4.88 10.50", "F 3.62 1.46 7.62"], "others": ["F 3.18 2.35 10.31", "F 4.95 11.71 10.21", "F 8.66 8.49 10.20", "F -0.47 5.25 10.17", "F 12.53 1.56 9.83", "F 1.34 11.08 9.80", "F 5.08 7.91 9.78", "F 8.80 4.77 9.77", "Si 3.30 3.68 9.50", "O 4.77 3.79 8.87", "O 8.50 0.58 8.84", "O 10.16 10.06 8.83", "O 1.01 6.85 8.82", "Si 5.15 12.32 8.79", "Si 8.86 9.11 8.78", "Si -0.29 5.90 8.76", "O 11.25 6.76 8.40", "O 5.87 0.46 8.40", "O 2.15 3.77 8.39", "O 7.54 9.95 8.39", "Si 12.50 1.02 8.35", "Si 1.29 10.50 8.34", "Si 8.72 4.21 8.31", "Si 5.01 7.38 8.31", "O 2.17 9.17 8.26", "O -1.54 12.37 8.24", "O 9.64 2.89 8.21", "O 5.94 6.07 8.16", "O 7.21 3.81 7.94", "O 3.50 6.95 7.93", "O 10.98 0.68 7.92", "O -0.23 10.15 7.92", "Si 2.03 7.61 7.83", "Si -1.69 10.81 7.83", "Si 9.51 1.33 7.83", "Si 5.76 4.50 7.82", "O 5.33 11.14 7.70", "O 9.03 7.93 7.69", "O -0.14 4.74 7.65", "O 0.28 2.14 7.39", "O 1.91 11.61 7.34", "Si 0.97 3.60 7.32", "O 5.54 8.53 7.32", "Si 6.34 9.94 7.32", "Si 4.70 0.35 7.31", "Si 10.06 6.75 7.31", "O 9.28 5.33 7.30", "O 8.91 1.13 6.33", "O 10.58 10.65 6.33", "O 5.17 4.30 6.33", "O 1.45 7.47 6.33", "O 5.27 0.64 5.84", "O 1.54 3.82 5.83", "O 6.92 10.17 5.83", "O 10.66 7.00 5.83", "O -0.77 12.19 4.87", "O 2.95 9.02 4.87", "O 10.41 2.67 4.86", "O 6.68 5.85 4.86", "Si 5.37 4.89 4.85", "Si 10.78 11.24 4.85", "Si 9.11 1.72 4.84", "Si 1.65 8.06 4.84"]}, "run_times": ["r²SCAN+rVV10 relaxation of the starting surface in our DFT code, with other functionals' single points (104 atoms): 578 s on 16 vCPUs (AMD EPYC).", "r²SCAN+rVV10 relaxations of a gas in our DFT code, with other functionals' single points, 5 runs (2 to 5 atoms): 69 to 1,851 s each on 8 vCPUs (AMD EPYC).", "relaxations with the treatment undone, on the learned potential PET-MAD-S (1.6): 127 s on 16 vCPUs (AMD EPYC).", "HSE06 single points in our DFT code, from r²SCAN+rVV10's states (104 atoms): 36 s on one H200.", "basin hopping on the learned potentials PET-MAD-XS and PET-MAD-S (1.6), 2 runs (105 atoms): 890 to 1,203 s each on 16 vCPUs (Intel Xeon).", "r²SCAN+rVV10 relaxations of a coverage's candidates in our DFT code, with other functionals' single points (105 atoms): 2,044 s on 16 vCPUs (Intel Xeon).", "r²SCAN+rVV10 relaxations of the surfaces that products leave behind, in our DFT code, with other functionals' single points (100 atoms): 867 s on 16 vCPUs (Intel Xeon).", "HSE06 single points in our DFT code, from r²SCAN+rVV10's states (105 atoms): 2,958 s on 32 vCPUs (Intel Xeon)."]}